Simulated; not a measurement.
{"formula": "Sc2InS", "space_group": "R-3m", "property": "electron–phonon coupling and superconductivity", "method": {"name": "Harmonic phonons and their coupling to the electrons by linear response in r²SCAN, without spin–orbit coupling, and then the isotropic Eliashberg equations, with an assumed μ* of 0.13, the conventional value (arXiv:cond-mat/9604124), which we take at the phonons' root mean square energy", "program": "dft", "known_error": "In our tests on 39 superconductors it gave 0.3 to 5.5 times the measured transition temperature, and typically 1.3 times, on 20 its λ was typically 1.5 times the value inferred from experiment, and a few metals that hardly superconduct, or don't, got transitions of up to 12 K."}, "notes": ["The mesh of phonons stands for a supercell 11 Å wide. The electrons' smearing of 0.4 eV, with which the phonons were calculated, can hide a weak charge-density wave. For the sums over the Fermi surface, the phonons and their coupling were interpolated onto a much denser mesh.", "A transition temperature of zero means that none was found down to 0.1 K."], "caution": "Some of these results are doubtful; see the notes after them.", "structure": {"cell": {"a": 3.573, "c": 22.65}, "sites": [["Sc", "6c", 0, 0, 0.2326], ["In", "3a", 0, 0, 0], ["S", "3b", 0, 0, 0.5]], "relaxed_in": "r²SCAN", "starting_structure": "a calculated one from the Alexandria database"}, "values": {"electron_phonon_coupling_lambda": 0.32, "lambda_by_the_element_that_moves": {"Sc": 0.14, "In": 0.13, "S": 0.04}, "three_lowest_branches_share_of_lambda_percent": 46, "most_strongly_coupled_share_of_the_zone_that_gives_half_of_lambda_percent": 42, "superconducting_temperature_K": 0.0, "superconducting_temperature_at_other_mu_star_K": {"0.10": 0.11, "0.16": 0}, "superconducting_temperature_anisotropic_K": 0.0, "sommerfeld_coefficient_with_phonon_enhancement_mJ_per_K2_per_mol_of_formula_units": 6.1, "states_of_both_spins_at_fermi_level_per_eV_per_atom": 0.49, "plasma_energy_eV": 3.8, "root_mean_square_fermi_speed_1e6_m_per_s": 0.48, "coupling_weighted_logarithmic_mean_phonon_energy_meV": 14, "coupling_weighted_root_mean_square_phonon_energy_meV": 21, "lambda_times_mean_square_phonon_energy_meV2": 150, "phonon_energy_below_which_half_of_lambda_lies_meV": 18, "highest_phonon_energy_meV": 45}, "ground_state": {"method": "r²SCAN", "program": "dft", "energy_above_hull_meV_per_atom": 23, "magnetic_order": "none"}, "notes_on_the_results": {"notes": ["With an eighth of the points on the mesh for the Fermi surface, λ comes out 4% lower. The full mesh's density of states is within 3% of the converged one. The phonons' own mesh wasn't refined. At q = (0, 0, 1.5) and q = (0.5, 0, 0.5) in the reciprocal axes of the cell that is given, where a distortion would double the primitive cell, the phonons are merely interpolated, so an instability there could be missed."]}, "run_times": {"this_property": ["r²SCAN single point (4 atoms, 121 k-points): 5 s on 4 vCPUs (Intel Xeon Platinum 8375C).", "r²SCAN relaxation (4 atoms, 512 k-points, 4 steps): 5 s on 4 vCPUs (AMD EPYC 9R45).", "r²SCAN relaxation (4 atoms, 2,700 k-points, 4 steps): 11 s on 16 vCPUs (AMD EPYC).", "r²SCAN DFPT electron–phonon coupling with its ground state, Boltzmann resistivity and Eliashberg equations (4 atoms, 432 k-points, 16-point q-mesh, 8,192-point fine k- and q-mesh): 18 min on 16 vCPUs (AMD EPYC).", "Together these used 4.9 vCPU-hours."]}}